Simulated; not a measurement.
{"formula": "MnAmSe3", "space_group": "Cmcm", "property": "Bader charges", "method": {"name": "r²SCAN, with Bader's analysis of the density", "program": "our DFT code", "known_error": "In our tests on over 100 crystals, our DFT code's and VASP's mean charges of an element differed by 0.01 e in the median, and by about 0.3 e at most, in perchlorates, where our DFT code's match a calculation with all the electrons."}, "notes": ["A Bader charge is not an oxidation state: in a salt it's usually smaller, and in an alloy it also counts how the atoms share the space.", "Our own script averages the atoms' charges, and gives any maximum of the density on a bond between two like atoms of a non-metal or metalloid to those atoms.", "Electrons between the atoms, as in an electride, count as an atom's unless the density has a maximum there.", "The values leave out spin–orbit coupling.", "The remaining notes are on the crystal's structure and ground state.", "Nearly all the compounds of Am from which the hull is built are copies of like elements' compounds, so a missing competing phase is likelier than usual.", "A partly filled 5f shell has several states in r²SCAN, and a calculation can end in one that is up to 0.1 eV per atom above the lowest, with another gap and another ranking of the magnetic orders. In our tests against measurement, r²SCAN bound trivalent americium too weakly, by about 0.8 eV for each Am atom, and tetravalent by 0.4. So it can make americium divalent where it really isn't.", "The ground state's moments on americium are the spins alone, without the orbital moments that spin–orbit coupling brings. In trivalent americium, the usual kind, the orbital moment cancels the spin, so americium may really have no moment.", "r²SCAN puts the filled 5f levels of americium too high and the empty ones too low, which can close a gap, and then makes its magnetic order unreliable.", "Without a U, r²SCAN can turn an insulating sulfide or selenide with moments into a metal, as r²SCAN did GaV₄S₈ in our tests, though most such metals had no gap in HSE06 either.", "r²SCAN can give a metal moments that are too large, or that the real one lacks, and can choose the wrong order."], "values": {"mean_charges_e": {"Mn": 1.18, "Am": 1.58, "Se": -0.92}, "mean_basin_volumes_Å3": {"Mn": 11.3, "Am": 20.4, "Se": 26.7}}, "structure": {"cell": {"a": 3.913, "b": 11.894, "c": 9.621}, "sites": [["Mn", "4a", 0, 0, 0], ["Am", "4c", 0, 0.2425, 0.25], ["Se", "4c", 0, 0.9294, 0.25], ["Se", "8f", 0, 0.3587, 0.5433]], "relaxed_in": "r²SCAN", "starting_structure": "a guess, made by putting other elements into another crystal's structure, with its cell estimated from like compounds, by learned potentials and a fit to DFT's volumes"}, "ground_state": {"method": "r²SCAN", "program": "our DFT code", "energy_above_hull_meV_per_atom": 30, "magnetic_order": "ferromagnetic"}, "run_times": {"this_property": ["Our DFT code, r²SCAN single point with Bader charges (10 atoms, 432 k-points, spin-polarised): 2.1 min on 16 vCPUs (Intel Xeon)."]}}